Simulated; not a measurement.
{"subject": "Diffusion of F in place of N, with one N vacancy, along the Σ3 (112)[1-10] symmetric tilt boundary of TiN (rock salt)", "series": ["Vacancies, alone or with a guest, diffusing along the Σ3 (112)[1-10] symmetric tilt boundary of TiN (rock salt), in which the moving element changes", "Diffusion of F in place of N, with one N vacancy, along grain boundaries of TiN (rock salt), in which the boundary changes"], "method": "Plane-wave PAW r²SCAN, at a cutoff of 570 eV, with no spin–orbit coupling, zero-point energy, tunnelling or entropy. The periodic cell has 240 sites and one defect, 9.5 Å from its images. Its size is fixed, as are the atoms at its second boundary, 13.4 Å away. The perfect crystal's cell has 128 sites, and meshes that are about as dense. A learned potential proposed the defect's forms and the hops between them, some of several atoms at once, within about 4.5 Å of the boundary. An optimiser of ours then relaxed on r²SCAN's forces the forms that might be lowest, and the forms and saddles of the lowest routes, aiming at 0.03 eV/Å, on 4 k-points and with a Gaussian smearing of 0.25 eV. Those runs had no spin. It passed by those of the host's hops that the potential, corrected by the case's DFT results, put about 0.3 eV or more under their route's top. Hops in which atoms pass from site to site in a ring round the cell were left out. Each relaxed hop was traced from end to end, in steps that move no atom by more than about 1 Å, so a short one may have no points but its ends and its top. No frequencies were calculated. Each energy is a single point on 24 k-points, with a search for lower electronic states, extrapolated from a smearing of 0.15 eV. There the program solves a few k-points and interpolates to the rest, and the search's trials take a coarser mesh. The other methods are such single points on r²SCAN's deciding structures, on 24 k-points, scaled to their own volume of TiN: PBEsol (510 eV, lengths × 0.9931) and RPBE (510 eV, lengths × 1.01). Lengths, charges and moments are r²SCAN's. A route is a chain of hops that carries F on without end, at least partly along the named direction, and its migration barrier is its highest point over that defect's lowest form. A guest and its vacancy or extra atom travel together, within about half the cell's width, so routes on which they part are left out. Of the host's atoms only N was sent from site to site, so forms and routes with antisites weren't sought, though any that turned up count. They could raise or lower the barrier. Each migration barrier counts from the lowest state in its own cell, so where the boundary binds the mover it can have a higher one than the crystal and still carry more.", "known_errors": "In random cases without a gap, a second search, twice as hard and on another potential, changed the easiest direction's value by 0.03 eV on average (2% of the mean value), and by over 0.1 eV in 4 of 32, and the other direction's by 0.02 eV on average (1% of the mean value), and by over 0.1 eV in 3 of 32. In tests, mostly of metals' grain boundaries, a new search in a cell of about twice the area changed the easiest direction's value by 0.15 eV on average (8% of the mean value), and by over 0.1 eV in 7 of 12, and the other direction's by 0.13 eV on average (6% of the mean value), and by over 0.1 eV in 3 of 11. One ordered boundary or interface at 0 K isn't a real one, which is more disordered and has many routes.", "lab_check": "Too few measurements could be compared to pass or fail our migration barriers in conducting compounds. The mean error of r²SCAN was 1.56 eV for 3 loosely measured activation energies of guests in films of TiN (205% of their size, with all of ours too high). Such measurements disagree widely, and a film may have open gaps between its grains.", "clean_boundary": {"method": "r²SCAN", "crystal": "rock salt", "sigma": 3, "disorientation_deg": 60.0, "energy_J_m2": 2.389, "excess_volume_A": 0.42, "roomiest_hole_radius_A": 1.92, "roomiest_hole_radius_in_the_bulk_A": 1.83, "repeat_in_coincidence_cells": 1, "found_by": "A search of 555 trials on interatomic potentials, ranked by the learned PET-MAD, varied the grains' slide, the boundary's number of atoms and its repeat, at the crystal's composition. r²SCAN relaxed the lowest candidates, and this is the lowest of those that ended soundly, or the simplest that ties with it."}, "in_the_perfect_crystal": [{"defect": "F in place of N, with one N vacancy", "searched": {"PET-MAD": {"starts": 20, "forms": 8, "paths": 28}, "r²SCAN": {"forms": 6, "paths": 2}}, "forms": [{"form": "A", "F": {"neighbours_A": {"Ti": [2.3, 2.31, 2.31, 2.31, 2.31, 2.32]}, "next_atom_beyond_those_A": 2.97, "Voronoi_volume_A3": 11.7, "from_the_nearest_N_site_A": 0.0}, "emptiest_N_site_before_it_was_emptied": {"neighbours_A": {"Ti": [2.12, 2.12, 2.12, 2.12, 2.12, 2.12]}, "next_atom_beyond_those_A": 2.99, "Voronoi_volume_A3": 9.5}, "nearest_atom_to_that_site_now_A": 2.18, "F_to_that_A": 5.19, "over_the_lowest_form_eV": {"r²SCAN": 0.0}}, {"form": "B", "F": {"neighbours_A": {"Ti": [2.3, 2.3, 2.31, 2.31, 2.31, 2.31]}, "next_atom_beyond_those_A": 2.96, "Voronoi_volume_A3": 11.7, "from_the_nearest_N_site_A": 0.01}, "emptiest_N_site_before_it_was_emptied": {"neighbours_A": {"Ti": [2.12, 2.12, 2.12, 2.12, 2.12, 2.12]}, "next_atom_beyond_those_A": 2.99, "Voronoi_volume_A3": 9.5}, "nearest_atom_to_that_site_now_A": 2.18, "F_to_that_A": 6.69, "over_the_lowest_form_eV": {"r²SCAN": 0.02}}, {"form": "C", "F": {"neighbours_A": {"Ti": [2.3, 2.3, 2.3, 2.3, 2.31, 2.31]}, "next_atom_beyond_those_A": 2.97, "Voronoi_volume_A3": 11.7, "from_the_nearest_N_site_A": 0.0}, "emptiest_N_site_before_it_was_emptied": {"neighbours_A": {"Ti": [2.12, 2.12, 2.12, 2.12, 2.12, 2.12]}, "next_atom_beyond_those_A": 2.99, "Voronoi_volume_A3": 9.5}, "nearest_atom_to_that_site_now_A": 2.17, "F_to_that_A": 7.33, "over_the_lowest_form_eV": {"r²SCAN": 0.06}}, {"form": "D", "F": {"neighbours_A": {"Ti": [2.29, 2.3, 2.3, 2.3, 2.3, 2.3]}, "next_atom_beyond_those_A": 2.94, "Voronoi_volume_A3": 11.7, "from_the_nearest_N_site_A": 0.02, "Bader_charge_e": -0.91}, "emptiest_N_site_before_it_was_emptied": {"neighbours_A": {"Ti": [2.12, 2.12, 2.12, 2.12, 2.12, 2.12]}, "next_atom_beyond_those_A": 2.99, "Voronoi_volume_A3": 9.5}, "nearest_atom_to_that_site_now_A": 2.16, "F_to_that_A": 3.01, "over_the_lowest_form_eV": {"r²SCAN": 0.21}}, {"form": "E", "F": {"neighbours_A": {"Ti": [2.07, 2.12, 2.12, 2.48, 2.48, 2.62], "N": [2.32]}, "next_atom_beyond_those_A": 2.64, "Voronoi_volume_A3": 10.8, "from_the_nearest_N_site_A": 0.43, "Bader_charge_e": -0.87}, "emptiest_N_site_before_it_was_emptied": {"neighbours_A": {"Ti": [2.12, 2.12, 2.12, 2.12, 2.12, 2.12]}, "next_atom_beyond_those_A": 2.99, "Voronoi_volume_A3": 9.5}, "nearest_atom_to_that_site_now_A": 1.71, "F_to_that_A": 3.37, "host_atoms_well_off_their_sites": 1, "over_the_lowest_form_eV": {"r²SCAN": 2.78}}], "main_hops": [{"hop": 1, "between_forms": ["D", "D"], "atoms_that_move_A": [["F", 3.03]], "F_at_the_top": {"neighbours_A": {"Ti": [1.87, 1.87]}, "next_atom_beyond_those_A": 2.39, "Voronoi_volume_A3": 11.7, "Bader_charge_e": -0.87}, "top_over_its_two_ends_eV": {"r²SCAN": [1.84, 1.84]}, "top_over_the_lowest_form_eV": {"r²SCAN": 2.05}}, {"hop": 2, "between_forms": ["D", "E"], "atoms_that_move_A": [["N", 1.66]], "N_at_the_top": {"neighbours_A": {"Ti": [1.82, 1.9, 1.95, 2.33], "N": [2.4], "F": [2.41]}, "next_atom_beyond_those_A": 3.05, "Voronoi_volume_A3": 10.6, "Bader_charge_e": -1.65}, "top_over_its_two_ends_eV": {"r²SCAN": [2.72, 0.15]}, "top_over_the_lowest_form_eV": {"r²SCAN": 2.93}}], "lowest_route_in_any_direction": {"hops_in_a_repeat": 7, "repeat_A": 3.0, "highest_hop": 2, "migration_barrier_eV": {"r²SCAN": 2.93, "PBEsol": 2.91, "RPBE": 2.62}}}], "at_the_boundary": [{"defect": "F in place of N, with one N vacancy", "searched": {"PET-MAD": {"starts": 107, "forms": 100, "paths": 562}, "r²SCAN": {"forms": 17, "paths": 12, "further_tops_looked_at": 7}}, "forms": [{"form": "A", "F": {"height_A": 1.32, "neighbours_A": {"Ti": [2.11, 2.17, 2.17, 2.43, 2.43], "N": [2.42]}, "next_atom_beyond_those_A": 2.76, "Voronoi_volume_A3": 11.6, "from_the_nearest_N_site_A": 0.12, "Bader_charge_e": -0.85}, "emptiest_N_site_before_it_was_emptied": {"height_A": 1.2, "neighbours_A": {"Ti": [1.99, 2.04, 2.04, 2.17, 2.17], "N": [2.4]}, "next_atom_beyond_those_A": 2.87, "Voronoi_volume_A3": 10.1}, "nearest_atom_to_that_site_now_A": 2.06, "F_to_that_A": 6.49, "over_the_lowest_form_eV": {"r²SCAN": 0.0}}, {"form": "B", "F": {"height_A": 1.31, "neighbours_A": {"Ti": [2.12, 2.13, 2.15]}, "next_atom_beyond_those_A": 2.42, "Voronoi_volume_A3": 11.8, "from_the_nearest_N_site_A": 0.15, "Bader_charge_e": -0.85}, "emptiest_N_site_before_it_was_emptied": {"height_A": 1.2, "neighbours_A": {"Ti": [1.99, 2.04, 2.04, 2.17, 2.17], "N": [2.4]}, "next_atom_beyond_those_A": 2.87, "Voronoi_volume_A3": 10.1}, "nearest_atom_to_that_site_now_A": 2.0, "F_to_that_A": 3.01, "over_the_lowest_form_eV": {"r²SCAN": 0.06}}, {"form": "C", "F": {"height_A": 1.31, "neighbours_A": {"Ti": [2.11, 2.16, 2.17, 2.41, 2.44], "N": [2.41]}, "next_atom_beyond_those_A": 2.74, "Voronoi_volume_A3": 11.5, "from_the_nearest_N_site_A": 0.12, "Bader_charge_e": -0.85}, "emptiest_N_site_before_it_was_emptied": {"height_A": 1.2, "neighbours_A": {"Ti": [1.99, 2.04, 2.04, 2.17, 2.17], "N": [2.4]}, "next_atom_beyond_those_A": 2.87, "Voronoi_volume_A3": 10.1}, "nearest_atom_to_that_site_now_A": 2.05, "F_to_that_A": 3.91, "over_the_lowest_form_eV": {"r²SCAN": 0.08}}, {"form": "D", "F": {"height_A": 0.02, "neighbours_A": {"Ti": [2.34, 2.36, 2.36, 2.37, 2.51, 2.55]}, "next_atom_beyond_those_A": 2.94, "Voronoi_volume_A3": 13.8, "from_the_nearest_N_site_A": 0.09, "Bader_charge_e": -0.88}, "emptiest_N_site_before_it_was_emptied": {"height_A": 1.2, "neighbours_A": {"Ti": [1.99, 2.04, 2.04, 2.17, 2.17], "N": [2.4]}, "next_atom_beyond_those_A": 2.87, "Voronoi_volume_A3": 10.1}, "nearest_atom_to_that_site_now_A": 2.04, "F_to_that_A": 5.09, "over_the_lowest_form_eV": {"r²SCAN": 0.35}}, {"form": "E", "F": {"height_A": 0.05, "neighbours_A": {"Ti": [2.34, 2.35, 2.37, 2.39, 2.45, 2.54]}, "next_atom_beyond_those_A": 2.95, "Voronoi_volume_A3": 13.8, "from_the_nearest_N_site_A": 0.11, "Bader_charge_e": -0.88}, "emptiest_N_site_before_it_was_emptied": {"height_A": 1.2, "neighbours_A": {"Ti": [1.99, 2.04, 2.04, 2.17, 2.17], "N": [2.4]}, "next_atom_beyond_those_A": 2.87, "Voronoi_volume_A3": 10.1}, "nearest_atom_to_that_site_now_A": 2.06, "F_to_that_A": 3.21, "over_the_lowest_form_eV": {"r²SCAN": 0.45}}, {"form": "F", "F": {"height_A": 1.32, "neighbours_A": {"Ti": [2.12, 2.17, 2.17, 2.44, 2.44], "N": [2.45]}, "next_atom_beyond_those_A": 2.76, "Voronoi_volume_A3": 12.0, "from_the_nearest_N_site_A": 0.13, "Bader_charge_e": -0.86}, "emptiest_N_site_before_it_was_emptied": {"height_A": 0.0, "neighbours_A": {"Ti": [2.2, 2.2, 2.2, 2.2, 2.32, 2.32]}, "next_atom_beyond_those_A": 2.95, "Voronoi_volume_A3": 11.8}, "nearest_atom_to_that_site_now_A": 2.24, "F_to_that_A": 3.32, "over_the_lowest_form_eV": {"r²SCAN": 0.7}}, {"form": "G", "F": {"height_A": 0.0, "neighbours_A": {"Ti": [2.32, 2.32, 2.35, 2.35, 2.54, 2.55]}, "next_atom_beyond_those_A": 2.95, "Voronoi_volume_A3": 13.9, "from_the_nearest_N_site_A": 0.06, "Bader_charge_e": -0.88}, "emptiest_N_site_before_it_was_emptied": {"height_A": 1.9, "neighbours_A": {"Ti": [2.05, 2.05, 2.09, 2.09, 2.2, 2.34]}, "next_atom_beyond_those_A": 2.9, "Voronoi_volume_A3": 9.8}, "nearest_atom_to_that_site_now_A": 2.16, "F_to_that_A": 3.0, "over_the_lowest_form_eV": {"r²SCAN": 1.35}}, {"form": "H", "F": {"height_A": 0.04, "neighbours_A": {"Ti": [2.01, 2.03, 2.06, 2.09]}, "next_atom_beyond_those_A": 2.47, "Voronoi_volume_A3": 10.1, "from_the_nearest_N_site_A": 2.37, "Bader_charge_e": -0.83}, "emptiest_N_site_before_it_was_emptied": {"height_A": 0.0, "neighbours_A": {"Ti": [2.2, 2.2, 2.2, 2.2, 2.32, 2.32]}, "next_atom_beyond_those_A": 2.95, "Voronoi_volume_A3": 11.8}, "nearest_atom_to_that_site_now_A": 2.27, "F_to_that_A": 2.93, "over_the_lowest_form_eV": {"r²SCAN": 1.66}}, {"form": "I", "F": {"height_A": 0.54, "neighbours_A": {"Ti": [2.04, 2.17, 2.2]}, "next_atom_beyond_those_A": 2.48, "Voronoi_volume_A3": 13.0, "from_the_nearest_N_site_A": 0.58, "Bader_charge_e": -0.84}, "emptiest_N_site_before_it_was_emptied": {"height_A": 1.9, "neighbours_A": {"Ti": [2.05, 2.05, 2.09, 2.09, 2.2, 2.34]}, "next_atom_beyond_those_A": 2.9, "Voronoi_volume_A3": 9.8}, "nearest_atom_to_that_site_now_A": 1.87, "F_to_that_A": 3.47, "host_atoms_well_off_their_sites": 1, "over_the_lowest_form_eV": {"r²SCAN": 3.48}}], "main_hops": [{"hop": 1, "between_forms": ["F", "E"], "atoms_that_move_A": [["F", 3.22]], "F_at_the_top": {"height_A": 0.79, "neighbours_A": {"Ti": [1.9, 2.12]}, "next_atom_beyond_those_A": 2.34, "Voronoi_volume_A3": 13.7, "Bader_charge_e": -0.84}, "top_over_its_two_ends_eV": {"r²SCAN": [1.31, 1.56]}, "top_over_the_lowest_form_eV": {"r²SCAN": 2.01}}, {"hop": 2, "between_forms": ["A", "one that isn't listed"], "atoms_that_move_A": [["N", 2.81]], "N_at_the_top": {"height_A": 1.02, "neighbours_A": {"Ti": [1.88, 1.92, 2.12, 2.18]}, "next_atom_beyond_those_A": 2.45, "Voronoi_volume_A3": 11.6, "Bader_charge_e": -1.67}, "top_over_the_lowest_form_eV": {"r²SCAN": 2.7}}, {"hop": 3, "between_forms": ["one that isn't listed", "F"], "atoms_that_move_A": [["N", 2.92]], "N_at_the_top": {"height_A": 0.83, "neighbours_A": {"Ti": [1.91, 1.94, 1.99]}, "next_atom_beyond_those_A": 2.64, "Voronoi_volume_A3": 12.0, "Bader_charge_e": -1.76}, "top_over_the_lowest_form_eV": {"r²SCAN": 2.74}}, {"hop": 4, "between_forms": ["E", "E"], "atoms_that_move_A": [["N", 2.94]], "N_at_the_top": {"height_A": 1.31, "neighbours_A": {"Ti": [1.81, 1.86]}, "next_atom_beyond_those_A": 2.16, "Voronoi_volume_A3": 11.3, "Bader_charge_e": -1.54}, "top_over_its_two_ends_eV": {"r²SCAN": [2.35, 2.35]}, "top_over_the_lowest_form_eV": {"r²SCAN": 2.8}}, {"hop": 5, "between_forms": ["H", "D"], "atoms_that_move_A": [["F", 3.0]], "F_at_the_top": {"height_A": 0.01, "neighbours_A": {"Ti": [1.95, 1.95, 2.1, 2.47, 2.5], "N": [2.25, 2.25]}, "next_atom_beyond_those_A": 3.02, "Voronoi_volume_A3": 11.1, "Bader_charge_e": -0.87, "moment_muB": 0.02}, "top_over_its_two_ends_eV": {"r²SCAN": [1.88, 3.19]}, "top_over_the_lowest_form_eV": {"r²SCAN": 3.54}}, {"hop": 6, "between_forms": ["I", "G"], "atoms_that_move_A": [["N", 1.71]], "N_at_the_top": {"height_A": 2.12, "neighbours_A": {"Ti": [1.82, 1.93, 1.95]}, "next_atom_beyond_those_A": 2.38, "Voronoi_volume_A3": 10.9, "Bader_charge_e": -1.68}, "top_over_its_two_ends_eV": {"r²SCAN": [0.25, 2.38]}, "top_over_the_lowest_form_eV": {"r²SCAN": 3.73}}, {"hop": 7, "between_forms": ["one that isn't listed", "I"], "atoms_that_move_A": [["N", 1.83]], "N_at_the_top": {"height_A": 1.84, "neighbours_A": {"Ti": [1.83, 1.92, 1.94]}, "next_atom_beyond_those_A": 2.37, "Voronoi_volume_A3": 11.2, "Bader_charge_e": -1.67}, "top_over_the_lowest_form_eV": {"r²SCAN": 3.73}}], "lowest_route_along_[1-10]": {"hops_in_a_repeat": 7, "repeat_A": {"[1-10]": 2.99, "[11-1]": 0.0}, "highest_hop": 4, "migration_barrier_eV": {"r²SCAN": 2.8, "PBEsol": 2.72, "RPBE": 2.29}}, "lowest_route_along_[11-1]": {"hops_in_a_repeat": 11, "repeat_A": {"[1-10]": 0.0, "[11-1]": 7.33}, "highest_hop": 7, "migration_barrier_eV": {"r²SCAN": 3.73, "PBEsol": 3.81, "RPBE": 3.16}}}], "result": {"in the perfect crystal": {"migration_barrier_eV": {"r²SCAN": 2.93, "PBEsol": 2.91, "RPBE": 2.62}}, "along [1-10]": {"migration_barrier_eV": {"r²SCAN": 2.8, "PBEsol": 2.72, "RPBE": 2.29}}, "along [11-1]": {"migration_barrier_eV": {"r²SCAN": 3.73, "PBEsol": 3.81, "RPBE": 3.16}}, "segregation_energy_eV_negative_if_bound": {"r²SCAN": -1.84, "PBEsol": -1.77, "RPBE": -1.53}, "easiest_top_over_the_lowest_state_in_the_perfect_crystal_eV": {"r²SCAN": 0.96, "PBEsol": 0.95, "RPBE": 0.77}, "easiest_direction_less_the_perfect_crystal_eV": {"r²SCAN": -0.13, "PBEsol": -0.19, "RPBE": -0.33}, "agreement": "The methods agree on the sign. In r²SCAN, PBEsol and RPBE the migration barrier is lower along the boundary. They span 0.20 eV, or 61% of the largest.", "with_the_segregation_energy_counted": {"about": "That difference plus the segregation energy is the change in the activation energy of the flux that this defect carries, while it's dilute and in equilibrium with the perfect crystal. A strongly bound one soon fills its sites, and then gains less. Another defect may carry more.", "easiest_direction_less_the_perfect_crystal_eV": {"r²SCAN": -1.97, "PBEsol": -1.96, "RPBE": -1.85}, "agreement": "The methods agree on the sign. In r²SCAN, PBEsol and RPBE that flux has a lower activation energy along the boundary. They span 0.12 eV, or 6% of the largest."}, "log10_rates": {"about": "The common logarithm of (kT/h) exp(−E/kT), per second, with that migration barrier as E. The prefactor is assumed, and entropies and correlation are left out, so it may be off by a few powers of ten. It's for a defect that is already there.", "at_100_C": {"easiest direction": {"r²SCAN": -24.9, "PBEsol": -23.8, "RPBE": -18.0, "spread": 6.9}, "perfect crystal": {"r²SCAN": -26.7, "PBEsol": -26.4, "RPBE": -22.5, "spread": 4.2}}, "at_400_C": {"easiest direction": {"r²SCAN": -7.8, "PBEsol": -7.2, "RPBE": -4.0, "spread": 3.8}, "perfect crystal": {"r²SCAN": -8.8, "PBEsol": -8.6, "RPBE": -6.5, "spread": 2.3}}}}, "structures": {"of": "F in place of N, with one N vacancy, at the boundary, relaxed in r²SCAN", "cell_A": [[5.9852, 7.3304, 0.0], [-5.9852, 7.3304, 0.0], [0.0, 0.0, 26.7566]], "boundary_at_z_A": 13.38, "symbols": "Ti Ti Ti Ti Ti Ti Ti Ti Ti Ti Ti Ti Ti Ti Ti Ti Ti Ti Ti Ti N N N N N N N N N N N N N N N N N N N N Ti Ti Ti Ti Ti Ti Ti Ti Ti Ti Ti Ti Ti Ti Ti Ti Ti Ti Ti Ti Ti Ti Ti Ti Ti Ti Ti Ti Ti Ti Ti Ti Ti Ti Ti Ti Ti Ti Ti Ti Ti Ti Ti Ti Ti Ti Ti Ti Ti Ti Ti Ti Ti Ti Ti Ti Ti Ti Ti Ti Ti Ti Ti Ti Ti Ti Ti Ti Ti Ti Ti Ti Ti Ti Ti Ti Ti Ti Ti Ti Ti Ti Ti Ti Ti Ti Ti Ti Ti Ti Ti Ti Ti Ti Ti Ti Ti Ti Ti Ti N N N N N N N N N N N N N N N N N N N N N N N N N N N N N N N N N N N N N N N N N N N N N N N N N N N N N N N N N N N N N N N N N N N N N N N N N N N N N N N N N N N N N N N N N N N N N N N N N N F", "lowest_form_A": [[-2.24, 11.2, 0.0], [-0.75, 8.59, 1.25], [-2.24, 13.46, 1.82], [-2.24, 13.46, 24.94], [-0.75, 8.59, 25.5], [0.75, 3.87, 0.0], [2.24, 1.26, 1.25], [0.75, 6.13, 1.82], [0.75, 6.13, 24.94], [2.24, 1.26, 25.5], [0.75, 11.2, 0.0], [2.24, 8.59, 1.25], [0.75, 13.46, 1.82], [0.75, 13.46, 24.94], [2.24, 8.59, 25.5], [3.74, 11.2, 0.0], [5.24, 8.59, 1.25], [3.74, 13.46, 1.82], [3.74, 13.46, 24.94], [5.24, 8.59, 25.5], [-2.24, 7.58, 0.0], [-0.75, 12.22, 1.2], [-2.24, 9.83, 1.9], [-2.24, 9.83, 24.85], [-0.75, 12.22, 25.56], [0.75, 0.25, 0.0], [2.24, 4.88, 1.2], [0.75, 2.5, 1.9], [0.75, 2.5, 24.85], [2.24, 4.88, 25.56], [0.75, 7.58, 0.0], [2.24, 12.22, 1.2], [0.75, 9.83, 1.9], [0.75, 9.83, 24.85], [2.24, 12.22, 25.56], [3.74, 7.58, 0.0], [5.24, 12.22, 1.2], [3.74, 9.83, 1.9], [3.74, 9.83, 24.85], [5.24, 12.22, 25.56], [-0.75, 11.0, 2.78], [-2.24, 8.56, 3.7], [-0.75, 13.47, 4.49], [-2.24, 11.0, 5.42], [-0.75, 8.56, 6.27], [-2.25, 13.41, 7.14], [-0.73, 10.98, 7.95], [-2.25, 8.54, 8.91], [-0.71, 13.46, 9.71], [-2.25, 11.08, 10.42], [-0.61, 8.41, 11.54], [-2.24, 13.38, 12.12], [-0.66, 10.9, 13.5], [-2.24, 13.44, 14.62], [-0.77, 8.55, 15.16], [-2.25, 10.99, 16.16], [-0.76, 13.44, 17.05], [-2.24, 8.54, 17.86], [-0.75, 11.01, 18.79], [-2.25, 13.43, 19.64], [-0.75, 8.57, 20.49], [-2.24, 11.0, 21.33], [-0.75, 13.46, 22.26], [-2.24, 8.56, 23.05], [-0.75, 11.01, 23.97], [2.24, 3.67, 2.78], [0.74, 1.23, 3.7], [2.24, 6.14, 4.49], [0.75, 3.66, 5.43], [2.25, 1.23, 6.26], [0.75, 6.1, 7.13], [2.23, 3.65, 7.95], [0.74, 1.23, 8.88], [2.21, 6.13, 9.71], [0.77, 3.64, 10.6], [2.1, 1.08, 11.54], [0.77, 6.04, 12.14], [2.15, 3.56, 13.5], [0.72, 6.07, 14.61], [2.26, 1.22, 15.16], [0.73, 3.67, 16.17], [2.26, 6.11, 17.05], [0.75, 1.24, 17.87], [2.24, 3.68, 18.79], [0.74, 6.1, 19.63], [2.25, 1.24, 20.49], [0.75, 3.67, 21.33], [2.24, 6.13, 22.26], [0.75, 1.23, 23.06], [2.25, 3.68, 23.97], [2.25, 11.01, 2.79], [0.75, 8.56, 3.7], [2.24, 13.46, 4.5], [0.75, 10.99, 5.43], [2.25, 8.57, 6.27], [0.74, 13.43, 7.12], [2.25, 11.01, 7.98], [0.75, 8.56, 8.89], [2.26, 13.42, 9.7], [0.72, 10.97, 10.6], [2.28, 8.53, 11.64], [0.72, 13.37, 12.14], [2.18, 10.89, 13.33], [0.77, 13.4, 14.61], [2.15, 8.49, 15.25], [0.77, 11.0, 16.17], [2.23, 13.46, 17.05], [0.75, 8.57, 17.87], [2.25, 10.98, 18.77], [0.75, 13.43, 19.63], [2.25, 8.57, 20.49], [0.74, 11.0, 21.33], [2.24, 13.47, 22.26], [0.75, 8.56, 23.06], [2.24, 11.0, 23.97], [5.24, 11.0, 2.78], [3.74, 8.56, 3.7], [5.24, 13.46, 4.5], [3.74, 10.99, 5.42], [5.24, 8.56, 6.27], [3.74, 13.43, 7.12], [5.23, 11.01, 7.98], [3.74, 8.54, 8.91], [5.22, 13.42, 9.7], [3.74, 10.97, 10.65], [5.2, 8.53, 11.64], [3.74, 13.42, 12.13], [5.3, 10.89, 13.33], [3.74, 13.4, 14.62], [5.33, 8.49, 15.25], [3.74, 11.03, 16.21], [5.25, 13.46, 17.05], [3.74, 8.54, 17.85], [5.23, 10.98, 18.77], [3.74, 13.42, 19.63], [5.24, 8.57, 20.49], [3.74, 11.01, 21.34], [5.24, 13.47, 22.26], [3.74, 8.56, 23.06], [5.24, 11.0, 23.97], [-0.75, 14.65, 2.8], [-2.24, 12.24, 3.65], [-0.75, 9.78, 4.55], [-2.24, 14.66, 5.41], [-0.75, 12.23, 6.24], [-2.25, 9.76, 7.14], [-0.75, 7.33, 7.99], [-2.24, 12.24, 8.83], [-0.75, 9.75, 9.74], [-2.24, 7.37, 10.61], [-0.78, 12.12, 11.49], [-0.75, 14.43, 13.38], [-2.24, 9.83, 14.48], [-0.74, 12.17, 15.28], [-2.24, 7.36, 16.16], [-0.75, 9.76, 17.01], [-2.24, 12.22, 17.92], [-0.75, 7.34, 18.77], [-2.24, 9.77, 19.61], [-0.75, 12.24, 20.51], [-2.24, 14.66, 21.35], [-0.75, 9.78, 22.2], [-2.24, 12.24, 23.11], [-0.75, 14.65, 23.96], [2.25, 7.32, 2.8], [0.75, 4.91, 3.66], [2.24, 2.45, 4.55], [0.75, 7.33, 5.41], [2.24, 4.9, 6.24], [0.74, 2.43, 7.14], [2.24, -0.0, 7.99], [0.75, 4.88, 8.84], [2.25, 2.42, 9.74], [0.72, 0.01, 10.59], [2.27, 4.79, 11.49], [0.76, 2.45, 12.19], [2.24, 7.1, 13.39], [0.74, 2.47, 14.58], [2.24, 4.84, 15.28], [0.76, 0.03, 16.17], [2.25, 2.43, 17.01], [0.75, 4.89, 17.92], [2.24, 0.01, 18.77], [0.75, 2.44, 19.62], [2.24, 4.9, 20.51], [0.75, 7.33, 21.35], [2.24, 2.45, 22.21], [0.75, 4.91, 23.1], [2.24, 7.32, 23.96], [2.24, 14.65, 2.8], [0.75, 12.24, 3.65], [2.24, 9.78, 4.55], [0.75, 14.66, 5.41], [2.24, 12.23, 6.25], [0.76, 9.76, 7.14], [2.24, 7.34, 7.99], [0.75, 12.21, 8.84], [2.25, 9.75, 9.76], [0.77, 7.34, 10.59], [2.24, 12.15, 11.48], [0.73, 9.78, 12.19], [2.24, 14.44, 13.35], [0.76, 9.8, 14.58], [2.26, 12.15, 15.27], [0.74, 7.36, 16.17], [2.25, 9.76, 17.01], [0.75, 12.22, 17.92], [2.25, 7.34, 18.77], [0.74, 9.77, 19.62], [2.24, 12.23, 20.51], [0.75, 14.66, 21.35], [2.25, 9.79, 22.2], [0.75, 12.24, 23.1], [2.25, 14.65, 23.96], [5.24, 14.65, 2.8], [3.74, 12.24, 3.65], [5.24, 9.78, 4.55], [3.74, 14.66, 5.41], [5.24, 12.23, 6.25], [3.74, 9.77, 7.15], [5.24, 7.34, 7.99], [3.74, 12.2, 8.85], [5.23, 9.75, 9.76], [3.74, 7.35, 10.6], [5.24, 12.15, 11.48], [5.24, 14.44, 13.35], [3.74, 9.78, 12.39], [5.22, 12.15, 15.27], [3.74, 7.38, 16.14], [5.23, 9.76, 17.01], [3.74, 12.22, 17.9], [5.23, 7.34, 18.77], [3.74, 9.77, 19.61], [5.24, 12.23, 20.51], [3.74, 14.66, 21.34], [5.24, 9.79, 22.2], [3.74, 12.24, 23.1], [5.24, 14.65, 23.96], [-2.24, 9.74, 12.06]], "top_of_the_easiest_route_A": [[-2.24, 11.2, 0.0], [-0.75, 8.59, 1.25], [-2.24, 13.46, 1.82], [-2.24, 13.46, 24.94], [-0.75, 8.59, 25.5], [0.75, 3.87, 0.0], [2.24, 1.26, 1.25], [0.75, 6.13, 1.82], [0.75, 6.13, 24.94], [2.24, 1.26, 25.5], [0.75, 11.2, 0.0], [2.24, 8.59, 1.25], [0.75, 13.46, 1.82], [0.75, 13.46, 24.94], [2.24, 8.59, 25.5], [3.74, 11.2, 0.0], [5.24, 8.59, 1.25], [3.74, 13.46, 1.82], [3.74, 13.46, 24.94], [5.24, 8.59, 25.5], [-2.24, 7.58, 0.0], [-0.75, 12.22, 1.2], [-2.24, 9.83, 1.9], [-2.24, 9.83, 24.85], [-0.75, 12.22, 25.56], [0.75, 0.25, 0.0], [2.24, 4.88, 1.2], [0.75, 2.5, 1.9], [0.75, 2.5, 24.85], [2.24, 4.88, 25.56], [0.75, 7.58, 0.0], [2.24, 12.22, 1.2], [0.75, 9.83, 1.9], [0.75, 9.83, 24.85], [2.24, 12.22, 25.56], [3.74, 7.58, 0.0], [5.24, 12.22, 1.2], [3.74, 9.83, 1.9], [3.74, 9.83, 24.85], [5.24, 12.22, 25.56], [-0.75, 11.0, 2.77], [-2.24, 8.54, 3.7], [-0.75, 13.44, 4.49], [-2.24, 10.97, 5.41], [-0.75, 8.52, 6.26], [-2.25, 13.37, 7.1], [-0.75, 10.97, 7.96], [-2.25, 8.53, 8.88], [-0.75, 13.35, 9.66], [-2.26, 10.92, 10.59], [-0.75, 8.49, 11.62], [-2.36, 13.28, 12.08], [-0.75, 10.84, 13.35], [-2.34, 13.4, 14.64], [-0.75, 8.62, 15.24], [-2.22, 11.06, 16.19], [-0.75, 13.52, 17.06], [-2.25, 8.6, 17.88], [-0.75, 11.05, 18.8], [-2.24, 13.47, 19.64], [-0.75, 8.6, 20.5], [-2.24, 11.03, 21.35], [-0.75, 13.48, 22.27], [-2.24, 8.58, 23.06], [-0.75, 11.01, 23.97], [2.25, 3.67, 2.78], [0.74, 1.21, 3.69], [2.24, 6.11, 4.49], [0.75, 3.64, 5.42], [2.25, 1.2, 6.25], [0.74, 6.07, 7.09], [2.22, 3.62, 8.0], [0.78, 1.15, 8.83], [2.24, 6.05, 9.68], [0.68, 3.54, 10.72], [2.35, 1.1, 11.52], [0.74, 6.03, 12.12], [2.35, 3.55, 13.46], [0.74, 6.17, 14.63], [2.21, 1.29, 15.21], [0.79, 3.76, 16.17], [2.25, 6.17, 17.07], [0.76, 1.24, 17.89], [2.24, 3.71, 18.8], [0.75, 6.14, 19.65], [2.25, 1.27, 20.5], [0.75, 3.7, 21.35], [2.24, 6.15, 22.26], [0.75, 1.25, 23.06], [2.25, 3.68, 23.97], [2.24, 11.0, 2.78], [0.75, 8.54, 3.7], [2.25, 13.44, 4.49], [0.74, 10.97, 5.41], [2.24, 8.53, 6.25], [0.75, 13.37, 7.1], [2.27, 10.95, 8.0], [0.75, 8.53, 8.88], [2.25, 13.38, 9.68], [0.76, 10.92, 10.59], [2.14, 8.43, 11.52], [0.86, 13.28, 12.08], [2.14, 10.88, 13.46], [0.84, 13.4, 14.64], [2.28, 8.62, 15.21], [0.72, 11.06, 16.19], [2.23, 13.5, 17.07], [0.75, 8.6, 17.88], [2.25, 11.04, 18.8], [0.74, 13.47, 19.64], [2.24, 8.61, 20.5], [0.75, 11.03, 21.35], [2.24, 13.48, 22.26], [0.75, 8.57, 23.06], [2.24, 11.01, 23.97], [5.24, 11.0, 2.78], [3.74, 8.54, 3.69], [5.24, 13.44, 4.49], [3.74, 10.97, 5.42], [5.24, 8.53, 6.25], [3.74, 13.4, 7.09], [5.24, 10.94, 7.98], [3.7, 8.48, 8.83], [5.24, 13.43, 9.66], [3.81, 10.87, 10.72], [5.24, 8.37, 11.2], [3.75, 13.36, 12.12], [5.24, 11.03, 13.58], [3.74, 13.5, 14.63], [5.24, 8.77, 15.35], [3.69, 11.1, 16.17], [5.24, 13.49, 17.08], [3.73, 8.57, 17.89], [5.24, 11.03, 18.78], [3.74, 13.48, 19.64], [5.24, 8.6, 20.49], [3.74, 11.03, 21.35], [5.24, 13.48, 22.27], [3.74, 8.57, 23.06], [5.24, 11.01, 23.97], [-0.75, 14.64, 2.8], [-2.24, 12.22, 3.65], [-0.75, 9.76, 4.55], [-2.25, 14.63, 5.39], [-0.75, 12.2, 6.23], [-2.24, 9.74, 7.13], [-0.75, 7.3, 7.97], [-2.26, 12.15, 8.82], [-0.75, 9.72, 9.73], [-2.23, 7.32, 10.57], [-0.75, 12.14, 11.49], [-2.25, 9.74, 12.19], [-2.23, 9.85, 14.59], [-0.75, 12.26, 15.27], [-2.25, 7.42, 16.18], [-0.75, 9.81, 17.04], [-2.24, 12.27, 17.93], [-0.75, 7.38, 18.79], [-2.24, 9.81, 19.63], [-0.75, 12.26, 20.52], [-2.24, 14.69, 21.36], [-0.75, 9.81, 22.21], [-2.24, 12.26, 23.11], [-0.75, 14.66, 23.96], [2.24, 7.31, 2.8], [0.75, 4.89, 3.65], [2.24, 2.43, 4.54], [0.75, 7.3, 5.4], [2.24, 4.86, 6.24], [0.75, 2.4, 7.12], [2.26, -0.05, 7.96], [0.73, 4.82, 8.86], [2.22, 2.37, 9.75], [0.79, -0.06, 10.55], [2.2, 4.73, 11.49], [2.29, 7.11, 13.33], [0.75, 2.54, 14.46], [2.24, 4.9, 15.3], [0.73, 0.09, 16.15], [2.24, 2.48, 17.02], [0.75, 4.94, 17.93], [2.25, 0.05, 18.78], [0.75, 2.48, 19.62], [2.24, 4.93, 20.52], [0.75, 7.36, 21.36], [2.24, 2.48, 22.21], [0.75, 4.93, 23.11], [2.24, 7.33, 23.96], [2.25, 14.64, 2.8], [0.75, 12.22, 3.65], [2.24, 9.76, 4.54], [0.75, 14.63, 5.39], [2.25, 12.19, 6.24], [0.75, 9.74, 7.13], [2.22, 7.28, 7.96], [0.76, 12.15, 8.82], [2.26, 9.7, 9.75], [0.73, 7.32, 10.57], [2.29, 12.06, 11.49], [0.75, 9.74, 12.19], [2.2, 14.44, 13.33], [0.74, 9.85, 14.59], [2.24, 12.23, 15.31], [0.75, 7.42, 16.18], [2.25, 9.81, 17.02], [0.74, 12.27, 17.93], [2.24, 7.38, 18.78], [0.75, 9.81, 19.63], [2.24, 12.26, 20.52], [0.75, 14.69, 21.36], [2.24, 9.81, 22.21], [0.75, 12.26, 23.11], [2.24, 14.66, 23.96], [5.24, 14.64, 2.8], [3.74, 12.22, 3.65], [5.24, 9.76, 4.54], [3.74, 14.64, 5.39], [5.24, 12.19, 6.25], [3.73, 9.73, 7.12], [5.24, 7.27, 7.95], [3.76, 12.15, 8.86], [5.24, 9.66, 9.6], [3.7, 7.27, 10.55], [5.24, 12.27, 11.38], [5.25, 9.95, 12.07], [5.24, 14.46, 13.36], [3.74, 9.87, 14.45], [5.24, 12.28, 15.36], [3.76, 7.42, 16.15], [5.24, 9.83, 17.03], [3.74, 12.27, 17.93], [5.24, 7.38, 18.78], [3.74, 9.81, 19.62], [5.24, 12.26, 20.51], [3.74, 14.69, 21.36], [5.24, 9.81, 22.21], [3.74, 12.26, 23.11], [5.24, 14.66, 23.96], [-0.75, 14.47, 13.24]]}, "run_times": ["search for forms and paths on the learned potential PET-MAD (239 atoms): 3,834 s on 16 vCPUs (Intel Xeon).", "r²SCAN relaxations of forms, paths and saddles in the DFT code, 15 runs (239 atoms): 13 to 169 s each on one H100.", "force constants on the learned potential PET-MAD, from which DFT's optimiser starts, 12 runs (239 atoms): 67 to 398 s each on 8 vCPUs (AMD EPYC, Intel Xeon).", "search for forms and paths on the learned potential PET-MAD, 15 runs (127 to 239 atoms): 2 to 1,696 s each on 8 vCPUs (AMD EPYC, Intel Xeon).", "r²SCAN single point, with a search for lower electronic states, in the DFT code, 25 runs (127 to 240 atoms): 31 to 133 s each on one H100.", "PBEsol stresses of the perfect crystal, for its lattice, in the DFT code (2 atoms): 5 s on 16 vCPUs (AMD EPYC).", "PBEsol single point, with a search for lower electronic states, in the DFT code, 9 runs (127 to 240 atoms): 20 to 47 s each on one H100.", "RPBE stresses of the perfect crystal, for its lattice, in the DFT code (2 atoms): 5 s on 16 vCPUs (AMD EPYC).", "RPBE single point, with a search for lower electronic states, in the DFT code, 9 runs (127 to 240 atoms): 20 to 44 s each on one H100.", "r²SCAN relaxations of forms, paths and saddles in the DFT code, 7 runs (127 atoms): 361 to 945 s each on 8 vCPUs (AMD EPYC 9755).", "PBEsol single point, with a search for lower electronic states, in the DFT code (128 atoms): 163 s on 16 vCPUs (AMD EPYC).", "RPBE single point, with a search for lower electronic states, in the DFT code (128 atoms): 169 s on 16 vCPUs (AMD EPYC)."]}